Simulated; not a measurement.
{"formula": "Pt8Si2B", "space_group": "C2/m", "property": "orbital make-up of the electronic states", "method": {"name": "r²SCAN, with Löwdin's projections of the states", "program": "our DFT code", "known_error": "In our tests on 61 crystals, our DFT code and VASP agreed within 0.05 eV on a centre and 1 point on a share nine times in ten, but another choice of orbitals often changes a share by 10 to 60% of itself, and typically moves a centre by 0.1 eV, or by 0.3 for an early metal's d and 0.7 for a metal's p."}, "notes": ["Our DFT code projects the states on free atoms' orbitals, made orthogonal by Löwdin's method, and our own script averages over energy, so counts and shares are approximate.", "A shell's centre is the mean energy of the middle 80% of its filled states, over all its element's atoms, and its marks are the means around their 10% and 90% points. Its count includes its share of the bonds, so a formally empty shell has one too.", "Energies are from the Fermi level, and states are counted down to −12 eV, or −17 for Si 3p and B 2p. A shell may have gaps between its marks, so its centre is a mean and needn't be a level. Weight in a distant band can pull a mark far out, and the centre too.", "Densities of states are of both spins, and are converged to about 5%, except beside narrow peaks and in dips. Those at the Fermi level are averaged over about 0.1 eV, so beside a steep edge they take in its tail.", "The rest of the states lies in shells that aren't named, such as most elements' outer s, or in no orbital, as between the atoms. Most metals' empty p shells aren't projected on, so their neighbours' counts and shares take in part of that weight.", "These states are calculated without spin–orbit coupling, which would split Pt 5d."], "structure": {"cell": {"a": 12.258, "b": 4.019, "c": 6.877, "beta": 100.49}, "sites": [["Pt", "4i", 0.0491, 0, 0.6866], ["Pt", "4i", 0.1824, 0, 0.0611], ["Pt", "4i", 0.3218, 0, 0.4394], ["Pt", "4i", 0.4425, 0, 0.8167], ["Si", "4i", 0.2452, 0, 0.7415], ["B", "2a", 0, 0, 0]], "relaxed_in": "r²SCAN", "starting_structure": "a calculated one from the Alexandria database"}, "values": {"filled_shells": {"Pt 5d": {"electrons_per_atom": 8.9, "centre_eV": -3.69, "lower_mark_eV": -6.3, "upper_mark_eV": -1.3}, "Si 3p": {"electrons_per_atom": 2.7, "centre_eV": -5.65, "lower_mark_eV": -7.6, "upper_mark_eV": -1.6}, "B 2p": {"electrons_per_atom": 2.5, "centre_eV": -5.39, "lower_mark_eV": -7.5, "upper_mark_eV": -1.5}}, "states_at_the_fermi_level_per_eV_per_atom": 0.33, "mean_states_per_eV_per_atom_in_ranges_from_the_fermi_level": {"−1.5 to 0 eV": 0.66, "−0.3 to 0 eV": 0.35, "0 to 0.3 eV": 0.35, "0 to 1.5 eV": 0.24}, "shares_at_the_fermi_level_percent": {"Pt 5d": 64, "Si 3p": 9, "B 2p": 5, "the rest": 22}, "states_at_the_fermi_level_per_eV_per_atom_of_its_element": {"Pt 5d": 0.3, "Si 3p": 0.17, "B 2p": 0.19}}, "ground_state": {"method": "r²SCAN", "program": "our DFT code", "energy_above_hull_meV_per_atom": 60, "magnetic_order": "none"}, "notes_on_the_results": {"notes": ["Within 1.5 eV of the Fermi level the density of states, per eV and atom and averaged over about 0.1 eV, is highest (1.17) at −1.15 eV. Within 1.5 eV of the Fermi level it is lowest (0.16) at +1.10 eV."]}, "run_times": {"this_property": ["Our DFT code, r²SCAN single point with density of states (11 atoms, 486 k-points, 2,890-point k-mesh for the density of states): 62 s on 16 vCPUs (AMD EPYC)."]}}